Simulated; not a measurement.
{"material": "amorphous Lu₂Si₂O₇ on GaN", "family": "amorphous insulators on GaN and silicon carbide", "design": {"channel": "GaN", "host": "Si", "guest": "Lu", "share": 0.5, "nitrogen": 0}, "what": "one periodic stack of amorphous Lu₂Si₂O₇ and GaN(0001), with two interfaces", "formula": "Ga120Lu20H18N120O79Si20", "method": "Quenched from the melt with the learned potential PET-MAD, and partly relaxed in r²SCAN with the channel's inner planes held. The barriers use this stack's line-up, HSE06 edges for the channel, and dielectric-dependent PBE0 edges for the vibrating glass. The channel is two mirrored halves, whose backs are capped with hydrogen and face each other across a gap.", "check_against_measurements": {"summary": "Barriers for holes were compared with 18 photoemission values from three groups, mostly of simple oxides on GaN. A change of insulator within one group's values was 0.63 eV off, against 1.03 eV for predicting no change, but among the metal oxides alone it was hardly better than predicting no change. Barriers for electrons failed the same check (1.6 eV off, no better than no change), and oxynitrides, the interface's own dipole and the other properties are unchecked.", "properties": {"barrier for holes": {"bar": "missed, with an error in a change of 0.63 eV, where 0.5 was allowed and predicting no change gives 1.03", "least_change_taken_as_resolved": "0.65 eV"}}, "failed": {"barrier for electrons": "an error in a change of 1.63 eV, against a bar of 0.50 and 1.60 for predicting no change"}}, "known_limit": "Against 12 measured cases on GaN and SiC, ten of this method's conduction edges were within about 0.8 eV, as often high as low. MgO's was about 3 eV too low, and that of an oxide of Al and Ti 1.5 eV too high. So a change in the barrier for electrons between insulators was no better than predicting none.", "caveats": ["By our own rule, a cell is partly crystallised if its cations' strongest Bragg peak is over half a perfect crystal's. Glassy ones have 0.15 to 0.4 of it, and some lie between.", "The hybrid's gaps of these glasses can miss those of real films by about 2 eV either way. Silica's is 9.9 eV against a measured 8.9 (Afanas'ev and Stesmans, 2000), and MgO's barriers on GaN are 2.3 eV for holes and 0.1 for electrons, against a measured 1.2 and 2.8 (Supardan and colleagues, 2019)."], "against_photoemission": "This very pair wasn't compared. In the check's SiO₂ on GaN, the barrier for holes is within 0.1 eV of the median of 2 series of measurements (whose values span 1.2 eV). This design may miss by another amount.", "quench_ps": 13.8, "partly_crystallised": false, "strongest_bragg_peak_of_the_cations": 0.173, "barriers_ev": {"electrons": 2.596, "holes": 1.668}, "r2scan_gap_at_one_k_point_ev": 1.77, "largest_force_left_ev_angstrom": 0.114, "structure_from_learned_potential": {"lattice_angstrom": [[9.567, 5.524, 0.0], [-9.567, 5.524, 0.0], [0.0, 0.0, 45.84]], "sites_fractional": [["Ga", 0.0037, 0.502, 0.6037], ["Ga", 0.1623, 0.8366, 0.6129], ["Ga", 0.0057, 0.006, 0.6115], ["Ga", 0.1737, 0.3364, 0.6115], ["Ga", 0.3333, 0.6699, 0.6144], ["Ga", 0.339, 0.1736, 0.6125], ["Ga", 0.5002, 0.5015, 0.6117], ["Ga", 0.6682, 0.8353, 0.6165], ["Ga", 0.4979, 0.0014, 0.6136], ["Ga", 0.6659, 0.3274, 0.6077], ["Ga", 0.8305, 0.663, 0.6115], ["Ga", 0.8394, 0.1712, 0.6107], ["N", 0.1687, 0.672, 0.5982], ["N", 0.3318, 0.0015, 0.5989], ["N", 0.1724, 0.1701, 0.5971], ["N", 0.3361, 0.5072, 0.598], ["N", 0.5005, 0.8349, 0.6002], ["N", 0.505, 0.3384, 0.5966], ["N", 0.6675, 0.6692, 0.5991], ["N", 0.8349, 0.0018, 0.5992], ["N", 0.6668, 0.1586, 0.5968], ["N", 0.8348, 0.4997, 0.5969], ["N", 0.9954, 0.8321, 0.5982], ["N", 0.0056, 0.3363, 0.5964], ["Ga", 0.1699, 0.6699, 0.5548], ["Ga", 0.3337, 0.0008, 0.5561], ["Ga", 0.1678, 0.1669, 0.5552], ["Ga", 0.3338, 0.5015, 0.5557], ["Ga", 0.5009, 0.8338, 0.5569], ["Ga", 0.4994, 0.3339, 0.5547], ["Ga", 0.6662, 0.6676, 0.5561], ["Ga", 0.8327, 0.9989, 0.5561], ["Ga", 0.666, 0.1638, 0.5547], ["Ga", 0.8323, 0.5006, 0.5539], ["Ga", 0.9996, 0.8334, 0.5556], ["Ga", 0.0008, 0.3318, 0.5539], ["N", 0.0, 0.5, 0.5415], ["N", 0.1667, 0.8333, 0.5415], ["N", 0.0, 0.0, 0.5415], ["N", 0.1667, 0.3333, 0.5415], ["N", 0.3333, 0.6667, 0.5415], ["N", 0.3333, 0.1667, 0.5415], ["N", 0.5, 0.5, 0.5415], ["N", 0.6667, 0.8333, 0.5415], ["N", 0.5, 0.0, 0.5415], ["N", 0.6667, 0.3333, 0.5415], ["N", 0.8333, 0.6667, 0.5415], ["N", 0.8333, 0.1667, 0.5415], ["Ga", 0.0, 0.5, 0.4988], ["Ga", 0.1667, 0.8333, 0.4988], ["Ga", 0.0, 0.0, 0.4988], ["Ga", 0.1667, 0.3333, 0.4988], ["Ga", 0.3333, 0.6667, 0.4988], ["Ga", 0.3333, 0.1667, 0.4988], ["Ga", 0.5, 0.5, 0.4988], ["Ga", 0.6667, 0.8333, 0.4988], ["Ga", 0.5, 0.0, 0.4988], ["Ga", 0.6667, 0.3333, 0.4988], ["Ga", 0.8333, 0.6667, 0.4988], ["Ga", 0.8333, 0.1667, 0.4988], ["N", 0.1667, 0.6667, 0.4848], ["N", 0.3333, 1.0, 0.4848], ["N", 0.1667, 0.1667, 0.4848], ["N", 0.3333, 0.5, 0.4848], ["N", 0.5, 0.8333, 0.4848], ["N", 0.5, 0.3333, 0.4848], ["N", 0.6667, 0.6667, 0.4848], ["N", 0.8333, 1.0, 0.4848], ["N", 0.6667, 0.1667, 0.4848], ["N", 0.8333, 0.5, 0.4848], ["N", 0.0, 0.8333, 0.4848], ["N", 1.0, 0.3333, 0.4848], ["Ga", 0.1667, 0.6667, 0.4421], ["Ga", 0.3333, 1.0, 0.4421], ["Ga", 0.1667, 0.1667, 0.4421], ["Ga", 0.3333, 0.5, 0.4421], ["Ga", 0.5, 0.8333, 0.4421], ["Ga", 0.5, 0.3333, 0.4421], ["Ga", 0.6667, 0.6667, 0.4421], ["Ga", 0.8333, 1.0, 0.4421], ["Ga", 0.6667, 0.1667, 0.4421], ["Ga", 0.8333, 0.5, 0.4421], ["Ga", 0.0, 0.8333, 0.4421], ["Ga", 1.0, 0.3333, 0.4421], ["N", 0.0, 0.5, 0.4281], ["N", 0.1667, 0.8333, 0.4281], ["N", 0.0, 0.0, 0.4281], ["N", 0.1667, 0.3333, 0.4281], ["N", 0.3333, 0.6667, 0.4281], ["N", 0.3333, 0.1667, 0.4281], ["N", 0.5, 0.5, 0.4281], ["N", 0.6667, 0.8333, 0.4281], ["N", 0.5, 0.0, 0.4281], ["N", 0.6667, 0.3333, 0.4281], ["N", 0.8333, 0.6667, 0.4281], ["N", 0.8333, 0.1667, 0.4281], ["Ga", 0.0, 0.5, 0.3855], ["Ga", 0.1667, 0.8333, 0.3855], ["Ga", 0.0, 0.0, 0.3855], ["Ga", 0.1667, 0.3333, 0.3855], ["Ga", 0.3333, 0.6667, 0.3855], ["Ga", 0.3333, 0.1667, 0.3855], ["Ga", 0.5, 0.5, 0.3855], ["Ga", 0.6667, 0.8333, 0.3855], ["Ga", 0.5, 0.0, 0.3855], ["Ga", 0.6667, 0.3333, 0.3855], ["Ga", 0.8333, 0.6667, 0.3855], ["Ga", 0.8333, 0.1667, 0.3855], ["N", 0.1667, 0.6667, 0.3715], ["N", 0.3333, 1.0, 0.3715], ["N", 0.1667, 0.1667, 0.3715], ["N", 0.3333, 0.5, 0.3715], ["N", 0.5, 0.8333, 0.3715], ["N", 0.5, 0.3333, 0.3715], ["N", 0.6667, 0.6667, 0.3715], ["N", 0.8333, 1.0, 0.3715], ["N", 0.6667, 0.1667, 0.3715], ["N", 0.8333, 0.5, 0.3715], ["N", 0.0, 0.8333, 0.3715], ["N", 1.0, 0.3333, 0.3715], ["H", 0.3333, 1.0, 0.3492], ["H", 0.1667, 0.1667, 0.3492], ["H", 0.3333, 0.5, 0.3492], ["H", 0.5, 0.8333, 0.3492], ["H", 0.6667, 0.6667, 0.3492], ["H", 0.6667, 0.1667, 0.3492], ["H", 0.8333, 0.5, 0.3492], ["H", 0.0, 0.8333, 0.3492], ["H", 1.0, 0.3333, 0.3492], ["Ga", 0.9941, 0.496, 0.0003], ["Ga", 0.1629, 0.8279, 0.998], ["Ga", 0.9961, 0.9951, 0.0024], ["Ga", 0.1633, 0.3351, 0.0019], ["Ga", 0.3312, 0.6668, 0.0068], ["Ga", 0.3264, 0.1647, 0.0012], ["Ga", 0.4975, 0.5, 0.9984], ["Ga", 0.6669, 0.8399, 0.9979], ["Ga", 0.4992, 0.0049, 0.9976], ["Ga", 0.6618, 0.3358, 0.0004], ["Ga", 0.8304, 0.6662, 0.9992], ["Ga", 0.8372, 0.1696, 1.0], ["N", 0.1619, 0.662, 0.0143], ["N", 0.3298, 0.9975, 0.0129], ["N", 0.162, 0.1676, 0.0148], ["N", 0.3321, 0.5002, 0.0147], ["N", 0.4978, 0.8371, 0.0129], ["N", 0.4917, 0.3327, 0.0144], ["N", 0.6625, 0.6697, 0.013], ["N", 0.8316, 0.0012, 0.0142], ["N", 0.668, 0.1687, 0.0132], ["N", 0.8313, 0.5003, 0.0143], ["N", 0.9993, 0.8281, 0.0146], ["N", 0.9981, 0.3339, 0.0154], ["Ga", 0.1643, 0.6661, 0.0573], ["Ga", 0.333, 0.9992, 0.0559], ["Ga", 0.1663, 0.1667, 0.0572], ["Ga", 0.3339, 0.4987, 0.0575], ["Ga", 0.5021, 0.8359, 0.0567], ["Ga", 0.4991, 0.3336, 0.0567], ["Ga", 0.6663, 0.6672, 0.0557], ["Ga", 0.8329, 0.0003, 0.0567], ["Ga", 0.6672, 0.1673, 0.056], ["Ga", 0.8329, 0.5003, 0.0565], ["Ga", 0.9999, 0.8316, 0.0567], ["Ga", 0.9993, 0.3332, 0.0573], ["N", 0.0, 0.5, 0.0706], ["N", 0.1667, 0.8333, 0.0706], ["N", 0.0, 0.0, 0.0706], ["N", 0.1667, 0.3333, 0.0706], ["N", 0.3333, 0.6667, 0.0706], ["N", 0.3333, 0.1667, 0.0706], ["N", 0.5, 0.5, 0.0706], ["N", 0.6667, 0.8333, 0.0706], ["N", 0.5, 0.0, 0.0706], ["N", 0.6667, 0.3333, 0.0706], ["N", 0.8333, 0.6667, 0.0706], ["N", 0.8333, 0.1667, 0.0706], ["Ga", 0.0, 0.5, 0.1133], ["Ga", 0.1667, 0.8333, 0.1133], ["Ga", 0.0, 0.0, 0.1133], ["Ga", 0.1667, 0.3333, 0.1133], ["Ga", 0.3333, 0.6667, 0.1133], ["Ga", 0.3333, 0.1667, 0.1133], ["Ga", 0.5, 0.5, 0.1133], ["Ga", 0.6667, 0.8333, 0.1133], ["Ga", 0.5, 0.0, 0.1133], ["Ga", 0.6667, 0.3333, 0.1133], ["Ga", 0.8333, 0.6667, 0.1133], ["Ga", 0.8333, 0.1667, 0.1133], ["N", 0.1667, 0.6667, 0.1273], ["N", 0.3333, 1.0, 0.1273], ["N", 0.1667, 0.1667, 0.1273], ["N", 0.3333, 0.5, 0.1273], ["N", 0.5, 0.8333, 0.1273], ["N", 0.5, 0.3333, 0.1273], ["N", 0.6667, 0.6667, 0.1273], ["N", 0.8333, 1.0, 0.1273], ["N", 0.6667, 0.1667, 0.1273], ["N", 0.8333, 0.5, 0.1273], ["N", 0.0, 0.8333, 0.1273], ["N", 1.0, 0.3333, 0.1273], ["Ga", 0.1667, 0.6667, 0.17], ["Ga", 0.3333, 1.0, 0.17], ["Ga", 0.1667, 0.1667, 0.17], ["Ga", 0.3333, 0.5, 0.17], ["Ga", 0.5, 0.8333, 0.17], ["Ga", 0.5, 0.3333, 0.17], ["Ga", 0.6667, 0.6667, 0.17], ["Ga", 0.8333, 1.0, 0.17], ["Ga", 0.6667, 0.1667, 0.17], ["Ga", 0.8333, 0.5, 0.17], ["Ga", 0.0, 0.8333, 0.17], ["Ga", 1.0, 0.3333, 0.17], ["N", 0.0, 0.5, 0.1839], ["N", 0.1667, 0.8333, 0.1839], ["N", 0.0, 0.0, 0.1839], ["N", 0.1667, 0.3333, 0.1839], ["N", 0.3333, 0.6667, 0.1839], ["N", 0.3333, 0.1667, 0.1839], ["N", 0.5, 0.5, 0.1839], ["N", 0.6667, 0.8333, 0.1839], ["N", 0.5, 0.0, 0.1839], ["N", 0.6667, 0.3333, 0.1839], ["N", 0.8333, 0.6667, 0.1839], ["N", 0.8333, 0.1667, 0.1839], ["Ga", 0.0, 0.5, 0.2266], ["Ga", 0.1667, 0.8333, 0.2266], ["Ga", 0.0, 0.0, 0.2266], ["Ga", 0.1667, 0.3333, 0.2266], ["Ga", 0.3333, 0.6667, 0.2266], ["Ga", 0.3333, 0.1667, 0.2266], ["Ga", 0.5, 0.5, 0.2266], ["Ga", 0.6667, 0.8333, 0.2266], ["Ga", 0.5, 0.0, 0.2266], ["Ga", 0.6667, 0.3333, 0.2266], ["Ga", 0.8333, 0.6667, 0.2266], ["Ga", 0.8333, 0.1667, 0.2266], ["N", 0.1667, 0.6667, 0.2406], ["N", 0.3333, 1.0, 0.2406], ["N", 0.1667, 0.1667, 0.2406], ["N", 0.3333, 0.5, 0.2406], ["N", 0.5, 0.8333, 0.2406], ["N", 0.5, 0.3333, 0.2406], ["N", 0.6667, 0.6667, 0.2406], ["N", 0.8333, 1.0, 0.2406], ["N", 0.6667, 0.1667, 0.2406], ["N", 0.8333, 0.5, 0.2406], ["N", 0.0, 0.8333, 0.2406], ["N", 1.0, 0.3333, 0.2406], ["H", 0.3333, 1.0, 0.2628], ["H", 0.1667, 0.1667, 0.2628], ["H", 0.3333, 0.5, 0.2628], ["H", 0.5, 0.8333, 0.2628], ["H", 0.6667, 0.6667, 0.2628], ["H", 0.6667, 0.1667, 0.2628], ["H", 0.8333, 0.5, 0.2628], ["H", 0.0, 0.8333, 0.2628], ["H", 1.0, 0.3333, 0.2628], ["O", 0.9799, 0.6362, 0.8137], ["Lu", 0.9787, 0.8522, 0.6783], ["O", 0.5177, 0.2551, 0.7867], ["Lu", 0.16, 0.4341, 0.8718], ["O", 0.3471, 0.5012, 0.8941], ["O", 0.189, 0.6467, 0.7873], ["O", 0.995, 0.4099, 0.8101], ["O", 0.3793, 0.8955, 0.8084], ["O", 0.8721, 0.4437, 0.6811], ["O", 0.973, 0.4567, 0.9603], ["O", 0.2302, 0.4421, 0.7519], ["O", 0.471, 0.5136, 0.959], ["O", 0.7761, 0.1803, 0.794], ["O", 0.2946, 0.1532, 0.9603], ["Si", 0.2852, 0.3139, 0.8341], ["O", 0.8809, 0.1886, 0.9589], ["O", 0.2985, 0.1352, 0.7456], ["Si", 0.4555, 0.347, 0.6714], ["O", 0.4679, 0.9964, 0.6543], ["Lu", 0.3279, 0.8339, 0.8615], ["O", 0.1605, 0.944, 0.9213], ["O", 0.0053, 0.9985, 0.8539], ["O", 0.684, 0.6886, 0.8473], ["O", 0.991, 0.6618, 0.9154], ["O", 0.5398, 0.9509, 0.8965], ["Si", 0.6083, 0.8733, 0.8793], ["Lu", 0.2225, 0.2508, 0.7702], ["O", 0.9397, 0.3213, 0.748], ["O", 0.7804, 0.9946, 0.8794], ["Si", 0.7587, 0.6372, 0.7374], ["O", 0.3063, 0.6708, 0.6547], ["O", 0.4911, 0.9166, 0.7028], ["Lu", 0.5162, 0.2793, 0.7374], ["O", 0.808, 0.6501, 0.9602], ["O", 0.3966, 0.2494, 0.9035], ["O", 0.0737, 0.9605, 0.7671], ["Si", 0.7952, 0.2864, 0.6667], ["O", 0.6001, 0.7435, 0.8971], ["O", 0.2437, 0.4279, 0.8258], ["Lu", 0.6893, 0.0538, 0.932], ["O", 0.0088, 0.178, 0.7876], ["O", 0.6175, 0.4138, 0.6853], ["O", 0.5237, 0.0376, 0.9583], ["O", 0.1685, 0.6178, 0.8464], ["O", 0.1369, 0.8255, 0.6526], ["O", 0.7439, 0.7754, 0.7392], ["Si", 0.726, 0.7764, 0.8189], ["Lu", 0.9092, 0.9945, 0.7474], ["Lu", 0.8105, 0.4872, 0.9311], ["O", 0.2547, 0.8745, 0.757], ["O", 0.1071, 0.4058, 0.7], ["Lu", 0.6468, 0.8508, 0.6997], ["O", 0.2282, 0.9507, 0.8515], ["O", 0.8669, 0.6335, 0.7614], ["O", 0.0734, 0.197, 0.7298], ["O", 0.6728, 0.8666, 0.9584], ["O", 0.0087, 0.9713, 0.9637], ["O", 0.6059, 0.5077, 0.7412], ["Lu", 0.0352, 0.1841, 0.679], ["O", 0.8343, 0.6411, 0.7057], ["Si", 0.7802, 0.5238, 0.6791], ["O", 0.4427, 0.7938, 0.7655], ["Si", 0.0098, 0.341, 0.9462], ["Si", 0.1409, 0.0512, 0.9436], ["O", 0.4727, 0.6538, 0.711], ["Si", 0.3129, 0.8028, 0.7792], ["O", 0.3612, 0.3425, 0.6986], ["O", 0.5355, 0.8479, 0.8469], ["O", 0.9347, 0.1994, 0.8422], ["O", 0.479, 0.4853, 0.6517], ["O", 0.6336, 0.3572, 0.9625], ["O", 0.4606, 0.1389, 0.7006], ["Si", 0.5296, 0.3872, 0.802], ["Lu", 0.5891, 0.9306, 0.8004], ["O", 0.7104, 0.2509, 0.9183], ["Si", 0.9374, 0.2446, 0.8076], ["Lu", 0.1022, 0.9537, 0.818], ["Si", 0.8493, 0.6277, 0.7963], ["O", 0.6599, 0.5265, 0.9088], ["O", 0.1383, 0.9027, 0.7112], ["Lu", 0.5432, 0.5359, 0.8755], ["O", 0.6137, 0.7461, 0.7936], ["O", 0.7887, 0.9486, 0.8232], ["Lu", 0.21, 0.0874, 0.8832], ["O", 0.8927, 0.234, 0.6505], ["O", 0.4606, 0.3771, 0.8358], ["Si", 0.0901, 0.5752, 0.8152], ["O", 0.8691, 0.7817, 0.8057], ["O", 0.0289, 0.0241, 0.6509], ["O", 0.8915, 0.9701, 0.7011], ["O", 0.7407, 0.036, 0.7497], ["Si", 0.7801, 0.1976, 0.7567], ["O", 0.6951, 0.5104, 0.8059], ["O", 0.256, 0.7828, 0.9035], ["Si", 0.0872, 0.354, 0.7333], ["Lu", 0.6553, 0.6784, 0.9385], ["Si", 0.1418, 0.7794, 0.9255], ["Lu", 0.3216, 0.5083, 0.6807], ["Si", 0.5385, 0.0662, 0.6871], ["O", 0.8291, 0.6371, 0.6524], ["Lu", 0.4663, 0.6085, 0.7562], ["O", 0.4276, 0.4272, 0.783], ["O", 0.2314, 0.1748, 0.8135], ["O", 0.3887, 0.213, 0.6505], ["Si", 0.1927, 0.9685, 0.7436], ["O", 0.1828, 0.3366, 0.6505], ["O", 0.0399, 0.3611, 0.9118], ["Lu", 0.2877, 0.8226, 0.6796], ["O", 0.2115, 0.264, 0.8655], ["O", 0.6722, 0.8345, 0.6557], ["O", 0.1787, 0.7879, 0.9602], ["O", 0.1261, 0.1519, 0.9204], ["Lu", 0.3113, 0.3619, 0.929], ["O", 0.7091, 0.1542, 0.6884], ["O", 0.1553, 0.3614, 0.9617], ["Lu", 0.5134, 0.1997, 0.9335], ["O", 0.6869, 0.2975, 0.6455], ["O", 0.6775, 0.2413, 0.7438], ["Si", 0.8847, 0.038, 0.8519]]}, "structure_after_r2scan": {"lattice_angstrom": [[9.567, 5.524, 0.0], [-9.567, 5.524, 0.0], [0.0, 0.0, 45.84]], "sites_fractional": [["Ga", 0.004, 0.502, 0.6043], ["Ga", 0.1641, 0.8366, 0.6127], ["Ga", 0.0064, 0.0055, 0.6115], ["Ga", 0.1739, 0.3359, 0.6119], ["Ga", 0.334, 0.6693, 0.6147], ["Ga", 0.3396, 0.1735, 0.6127], ["Ga", 0.5004, 0.5013, 0.6119], ["Ga", 0.6683, 0.8361, 0.6168], ["Ga", 0.4991, 0.0014, 0.6138], ["Ga", 0.6663, 0.3272, 0.6079], ["Ga", 0.8314, 0.6634, 0.6115], ["Ga", 0.8398, 0.171, 0.6108], ["N", 0.1695, 0.6715, 0.5982], ["N", 0.3334, 0.0022, 0.5989], ["N", 0.1731, 0.17, 0.5972], ["N", 0.3364, 0.5065, 0.5982], ["N", 0.5007, 0.8348, 0.6002], ["N", 0.5057, 0.3384, 0.5967], ["N", 0.6681, 0.6696, 0.5993], ["N", 0.8357, 0.002, 0.5992], ["N", 0.6675, 0.1589, 0.5968], ["N", 0.8351, 0.4997, 0.5969], ["N", 0.9966, 0.8319, 0.5982], ["N", 0.0061, 0.3364, 0.5965], ["Ga", 0.1699, 0.6697, 0.555], ["Ga", 0.334, 0.001, 0.5562], ["Ga", 0.168, 0.1671, 0.5554], ["Ga", 0.3338, 0.5015, 0.5559], ["Ga", 0.5007, 0.8338, 0.5571], ["Ga", 0.4995, 0.334, 0.5549], ["Ga", 0.6663, 0.6677, 0.5564], ["Ga", 0.8328, 0.999, 0.5563], ["Ga", 0.666, 0.1637, 0.5548], ["Ga", 0.8324, 0.5006, 0.5541], ["Ga", 0.9997, 0.8335, 0.5557], ["Ga", 0.0011, 0.332, 0.5542], ["N", 0.0, 0.5, 0.5415], ["N", 0.1667, 0.8333, 0.5415], ["N", 0.0, 0.0, 0.5415], ["N", 0.1667, 0.3333, 0.5415], ["N", 0.3333, 0.6667, 0.5415], ["N", 0.3333, 0.1667, 0.5415], ["N", 0.5, 0.5, 0.5415], ["N", 0.6667, 0.8333, 0.5415], ["N", 0.5, 0.0, 0.5415], ["N", 0.6667, 0.3333, 0.5415], ["N", 0.8333, 0.6667, 0.5415], ["N", 0.8333, 0.1667, 0.5415], ["Ga", 0.0, 0.5, 0.4988], ["Ga", 0.1667, 0.8333, 0.4988], ["Ga", 0.0, 0.0, 0.4988], ["Ga", 0.1667, 0.3333, 0.4988], ["Ga", 0.3333, 0.6667, 0.4988], ["Ga", 0.3333, 0.1667, 0.4988], ["Ga", 0.5, 0.5, 0.4988], ["Ga", 0.6667, 0.8333, 0.4988], ["Ga", 0.5, 0.0, 0.4988], ["Ga", 0.6667, 0.3333, 0.4988], ["Ga", 0.8333, 0.6667, 0.4988], ["Ga", 0.8333, 0.1667, 0.4988], ["N", 0.1667, 0.6667, 0.4848], ["N", 0.3333, 1.0, 0.4848], ["N", 0.1667, 0.1667, 0.4848], ["N", 0.3333, 0.5, 0.4848], ["N", 0.5, 0.8333, 0.4848], ["N", 0.5, 0.3333, 0.4848], ["N", 0.6667, 0.6667, 0.4848], ["N", 0.8333, 1.0, 0.4848], ["N", 0.6667, 0.1667, 0.4848], ["N", 0.8333, 0.5, 0.4848], ["N", 0.0, 0.8333, 0.4848], ["N", 1.0, 0.3333, 0.4848], ["Ga", 0.1667, 0.6667, 0.4421], ["Ga", 0.3333, 1.0, 0.4421], ["Ga", 0.1667, 0.1667, 0.4421], ["Ga", 0.3333, 0.5, 0.4421], ["Ga", 0.5, 0.8333, 0.4421], ["Ga", 0.5, 0.3333, 0.4421], ["Ga", 0.6667, 0.6667, 0.4421], ["Ga", 0.8333, 1.0, 0.4421], ["Ga", 0.6667, 0.1667, 0.4421], ["Ga", 0.8333, 0.5, 0.4421], ["Ga", 0.0, 0.8333, 0.4421], ["Ga", 1.0, 0.3333, 0.4421], ["N", 0.0, 0.5, 0.4281], ["N", 0.1667, 0.8333, 0.4281], ["N", 0.0, 0.0, 0.4281], ["N", 0.1667, 0.3333, 0.4281], ["N", 0.3333, 0.6667, 0.4281], ["N", 0.3333, 0.1667, 0.4281], ["N", 0.5, 0.5, 0.4281], ["N", 0.6667, 0.8333, 0.4281], ["N", 0.5, 0.0, 0.4281], ["N", 0.6667, 0.3333, 0.4281], ["N", 0.8333, 0.6667, 0.4281], ["N", 0.8333, 0.1667, 0.4281], ["Ga", 0.0, 0.5, 0.3855], ["Ga", 0.1667, 0.8333, 0.3855], ["Ga", 0.0, 0.0, 0.3855], ["Ga", 0.1667, 0.3333, 0.3855], ["Ga", 0.3333, 0.6667, 0.3855], ["Ga", 0.3333, 0.1667, 0.3855], ["Ga", 0.5, 0.5, 0.3855], ["Ga", 0.6667, 0.8333, 0.3855], ["Ga", 0.5, 0.0, 0.3855], ["Ga", 0.6667, 0.3333, 0.3855], ["Ga", 0.8333, 0.6667, 0.3855], ["Ga", 0.8333, 0.1667, 0.3855], ["N", 0.1667, 0.6667, 0.3715], ["N", 0.3333, 1.0, 0.3715], ["N", 0.1667, 0.1667, 0.3715], ["N", 0.3333, 0.5, 0.3715], ["N", 0.5, 0.8333, 0.3715], ["N", 0.5, 0.3333, 0.3715], ["N", 0.6667, 0.6667, 0.3715], ["N", 0.8333, 1.0, 0.3715], ["N", 0.6667, 0.1667, 0.3715], ["N", 0.8333, 0.5, 0.3715], ["N", 0.0, 0.8333, 0.3715], ["N", 1.0, 0.3333, 0.3715], ["H", 0.3333, 1.0, 0.3492], ["H", 0.1667, 0.1667, 0.3492], ["H", 0.3333, 0.5, 0.3492], ["H", 0.5, 0.8333, 0.3492], ["H", 0.6667, 0.6667, 0.3492], ["H", 0.6667, 0.1667, 0.3492], ["H", 0.8333, 0.5, 0.3492], ["H", 0.0, 0.8333, 0.3492], ["H", 1.0, 0.3333, 0.3492], ["Ga", 0.9945, 0.4948, 0.0002], ["Ga", 0.1631, 0.8263, 0.9981], ["Ga", 0.9967, 0.9944, 0.0025], ["Ga", 0.1637, 0.3341, 0.0021], ["Ga", 0.3313, 0.6663, 0.0061], ["Ga", 0.3264, 0.1637, 0.0011], ["Ga", 0.497, 0.4981, 0.9984], ["Ga", 0.667, 0.8379, 0.998], ["Ga", 0.4994, 0.004, 0.9977], ["Ga", 0.6625, 0.3349, 0.0005], ["Ga", 0.831, 0.6649, 0.999], ["Ga", 0.8374, 0.1683, 0.0], ["N", 0.162, 0.6608, 0.0144], ["N", 0.3297, 0.9966, 0.0128], ["N", 0.1626, 0.1669, 0.0149], ["N", 0.3323, 0.4998, 0.0147], ["N", 0.4981, 0.8361, 0.013], ["N", 0.4919, 0.3312, 0.0145], ["N", 0.6627, 0.6678, 0.013], ["N", 0.8319, 0.0, 0.0142], ["N", 0.6686, 0.1678, 0.0133], ["N", 0.8321, 0.4994, 0.0143], ["N", 0.9998, 0.8274, 0.0145], ["N", 0.9984, 0.3329, 0.0155], ["Ga", 0.1644, 0.6659, 0.0571], ["Ga", 0.3329, 0.9991, 0.0558], ["Ga", 0.1664, 0.1667, 0.0571], ["Ga", 0.3339, 0.499, 0.0573], ["Ga", 0.5018, 0.8357, 0.0565], ["Ga", 0.499, 0.3334, 0.0566], ["Ga", 0.6664, 0.667, 0.0556], ["Ga", 0.8329, 0.0002, 0.0566], ["Ga", 0.6673, 0.1672, 0.0559], ["Ga", 0.8332, 0.5003, 0.0564], ["Ga", 0.9999, 0.8314, 0.0565], ["Ga", 0.9992, 0.3332, 0.0572], ["N", 0.0, 0.5, 0.0706], ["N", 0.1667, 0.8333, 0.0706], ["N", 0.0, 0.0, 0.0706], ["N", 0.1667, 0.3333, 0.0706], ["N", 0.3333, 0.6667, 0.0706], ["N", 0.3333, 0.1667, 0.0706], ["N", 0.5, 0.5, 0.0706], ["N", 0.6667, 0.8333, 0.0706], ["N", 0.5, 0.0, 0.0706], ["N", 0.6667, 0.3333, 0.0706], ["N", 0.8333, 0.6667, 0.0706], ["N", 0.8333, 0.1667, 0.0706], ["Ga", 0.0, 0.5, 0.1133], ["Ga", 0.1667, 0.8333, 0.1133], ["Ga", 0.0, 0.0, 0.1133], ["Ga", 0.1667, 0.3333, 0.1133], ["Ga", 0.3333, 0.6667, 0.1133], ["Ga", 0.3333, 0.1667, 0.1133], ["Ga", 0.5, 0.5, 0.1133], ["Ga", 0.6667, 0.8333, 0.1133], ["Ga", 0.5, 0.0, 0.1133], ["Ga", 0.6667, 0.3333, 0.1133], ["Ga", 0.8333, 0.6667, 0.1133], ["Ga", 0.8333, 0.1667, 0.1133], ["N", 0.1667, 0.6667, 0.1273], ["N", 0.3333, 1.0, 0.1273], ["N", 0.1667, 0.1667, 0.1273], ["N", 0.3333, 0.5, 0.1273], ["N", 0.5, 0.8333, 0.1273], ["N", 0.5, 0.3333, 0.1273], ["N", 0.6667, 0.6667, 0.1273], ["N", 0.8333, 1.0, 0.1273], ["N", 0.6667, 0.1667, 0.1273], ["N", 0.8333, 0.5, 0.1273], ["N", 0.0, 0.8333, 0.1273], ["N", 1.0, 0.3333, 0.1273], ["Ga", 0.1667, 0.6667, 0.17], ["Ga", 0.3333, 1.0, 0.17], ["Ga", 0.1667, 0.1667, 0.17], ["Ga", 0.3333, 0.5, 0.17], ["Ga", 0.5, 0.8333, 0.17], ["Ga", 0.5, 0.3333, 0.17], ["Ga", 0.6667, 0.6667, 0.17], ["Ga", 0.8333, 1.0, 0.17], ["Ga", 0.6667, 0.1667, 0.17], ["Ga", 0.8333, 0.5, 0.17], ["Ga", 0.0, 0.8333, 0.17], ["Ga", 1.0, 0.3333, 0.17], ["N", 0.0, 0.5, 0.1839], ["N", 0.1667, 0.8333, 0.1839], ["N", 0.0, 0.0, 0.1839], ["N", 0.1667, 0.3333, 0.1839], ["N", 0.3333, 0.6667, 0.1839], ["N", 0.3333, 0.1667, 0.1839], ["N", 0.5, 0.5, 0.1839], ["N", 0.6667, 0.8333, 0.1839], ["N", 0.5, 0.0, 0.1839], ["N", 0.6667, 0.3333, 0.1839], ["N", 0.8333, 0.6667, 0.1839], ["N", 0.8333, 0.1667, 0.1839], ["Ga", 0.0, 0.5, 0.2266], ["Ga", 0.1667, 0.8333, 0.2266], ["Ga", 0.0, 0.0, 0.2266], ["Ga", 0.1667, 0.3333, 0.2266], ["Ga", 0.3333, 0.6667, 0.2266], ["Ga", 0.3333, 0.1667, 0.2266], ["Ga", 0.5, 0.5, 0.2266], ["Ga", 0.6667, 0.8333, 0.2266], ["Ga", 0.5, 0.0, 0.2266], ["Ga", 0.6667, 0.3333, 0.2266], ["Ga", 0.8333, 0.6667, 0.2266], ["Ga", 0.8333, 0.1667, 0.2266], ["N", 0.1667, 0.6667, 0.2406], ["N", 0.3333, 1.0, 0.2406], ["N", 0.1667, 0.1667, 0.2406], ["N", 0.3333, 0.5, 0.2406], ["N", 0.5, 0.8333, 0.2406], ["N", 0.5, 0.3333, 0.2406], ["N", 0.6667, 0.6667, 0.2406], ["N", 0.8333, 1.0, 0.2406], ["N", 0.6667, 0.1667, 0.2406], ["N", 0.8333, 0.5, 0.2406], ["N", 0.0, 0.8333, 0.2406], ["N", 1.0, 0.3333, 0.2406], ["H", 0.3333, 1.0, 0.2628], ["H", 0.1667, 0.1667, 0.2628], ["H", 0.3333, 0.5, 0.2628], ["H", 0.5, 0.8333, 0.2628], ["H", 0.6667, 0.6667, 0.2628], ["H", 0.6667, 0.1667, 0.2628], ["H", 0.8333, 0.5, 0.2628], ["H", 0.0, 0.8333, 0.2628], ["H", 1.0, 0.3333, 0.2628], ["O", 0.9798, 0.6215, 0.8135], ["Lu", 0.9848, 0.849, 0.6784], ["O", 0.52, 0.2364, 0.7874], ["Lu", 0.1559, 0.4184, 0.8704], ["O", 0.3429, 0.4911, 0.8928], ["O", 0.1874, 0.6318, 0.7866], ["O", 0.9942, 0.3943, 0.8104], ["O", 0.3757, 0.877, 0.8091], ["O", 0.8748, 0.4433, 0.6811], ["O", 0.9731, 0.4522, 0.9602], ["O", 0.2323, 0.4349, 0.7523], ["O", 0.4693, 0.5089, 0.9589], ["O", 0.7741, 0.1652, 0.7935], ["O", 0.295, 0.152, 0.9603], ["Si", 0.2852, 0.3002, 0.833], ["O", 0.8813, 0.1848, 0.9592], ["O", 0.2983, 0.1235, 0.7453], ["Si", 0.4571, 0.3455, 0.6716], ["O", 0.4717, 0.9964, 0.6542], ["Lu", 0.3272, 0.8209, 0.8611], ["O", 0.1619, 0.9399, 0.9218], ["O", 0.0073, 0.9844, 0.8533], ["O", 0.684, 0.6723, 0.8472], ["O", 0.9939, 0.6589, 0.9155], ["O", 0.5457, 0.9439, 0.8966], ["Si", 0.6106, 0.8631, 0.8793], ["Lu", 0.2209, 0.2396, 0.7696], ["O", 0.9421, 0.3142, 0.7489], ["O", 0.7831, 0.9791, 0.879], ["Si", 0.7631, 0.6321, 0.7374], ["O", 0.3069, 0.6678, 0.6548], ["O", 0.4938, 0.9176, 0.703], ["Lu", 0.5175, 0.2724, 0.7387], ["O", 0.8097, 0.6477, 0.9601], ["O", 0.3982, 0.2475, 0.9029], ["O", 0.0722, 0.9456, 0.7661], ["Si", 0.7979, 0.286, 0.6667], ["O", 0.5963, 0.7298, 0.8967], ["O", 0.2449, 0.414, 0.824], ["Lu", 0.6885, 0.0487, 0.9322], ["O", 0.0052, 0.1608, 0.7871], ["O", 0.6206, 0.4155, 0.6844], ["O", 0.5245, 0.0367, 0.9586], ["O", 0.1682, 0.6039, 0.8459], ["O", 0.1421, 0.8249, 0.6523], ["O", 0.7478, 0.7693, 0.7402], ["Si", 0.7255, 0.7594, 0.8186], ["Lu", 0.9112, 0.9875, 0.7476], ["Lu", 0.8128, 0.4838, 0.9309], ["O", 0.2564, 0.8641, 0.7577], ["O", 0.1081, 0.4047, 0.7006], ["Lu", 0.6492, 0.8502, 0.7006], ["O", 0.2313, 0.9408, 0.8515], ["O", 0.8695, 0.6217, 0.7609], ["O", 0.0745, 0.1924, 0.7293], ["O", 0.6721, 0.862, 0.9585], ["O", 0.0107, 0.9717, 0.9639], ["O", 0.6103, 0.5018, 0.7406], ["Lu", 0.0348, 0.1793, 0.6791], ["O", 0.8386, 0.64, 0.7056], ["Si", 0.7831, 0.5235, 0.6788], ["O", 0.4438, 0.7819, 0.7657], ["Si", 0.0103, 0.3364, 0.9462], ["Si", 0.1416, 0.0487, 0.9434], ["O", 0.4748, 0.6522, 0.7111], ["Si", 0.3127, 0.7884, 0.7793], ["O", 0.3634, 0.3414, 0.6988], ["O", 0.5361, 0.8372, 0.8472], ["O", 0.9327, 0.1829, 0.8417], ["O", 0.4779, 0.4834, 0.6518], ["O", 0.6367, 0.3568, 0.9627], ["O", 0.4666, 0.1422, 0.7003], ["Si", 0.5308, 0.3699, 0.8018], ["Lu", 0.5879, 0.9156, 0.801], ["O", 0.7122, 0.2471, 0.9186], ["Si", 0.9347, 0.2288, 0.8072], ["Lu", 0.1046, 0.9387, 0.8175], ["Si", 0.8499, 0.6131, 0.7958], ["O", 0.6592, 0.5181, 0.9092], ["O", 0.1463, 0.891, 0.7108], ["Lu", 0.5404, 0.5208, 0.8753], ["O", 0.6108, 0.729, 0.794], ["O", 0.7876, 0.9319, 0.8229], ["Lu", 0.2131, 0.0786, 0.8828], ["O", 0.8941, 0.2324, 0.6505], ["O", 0.4601, 0.3626, 0.8352], ["Si", 0.0893, 0.5604, 0.8146], ["O", 0.8687, 0.7665, 0.8054], ["O", 0.0289, 0.0202, 0.6508], ["O", 0.8963, 0.9633, 0.7011], ["O", 0.7427, 0.0294, 0.7476], ["Si", 0.7807, 0.1887, 0.7561], ["O", 0.696, 0.4946, 0.8054], ["O", 0.2605, 0.7823, 0.9039], ["Si", 0.0895, 0.3498, 0.7335], ["Lu", 0.6544, 0.673, 0.9383], ["Si", 0.1446, 0.7766, 0.9257], ["Lu", 0.3221, 0.5063, 0.6814], ["Si", 0.5416, 0.0664, 0.687], ["O", 0.834, 0.6385, 0.6523], ["Lu", 0.4689, 0.5962, 0.756], ["O", 0.4311, 0.4084, 0.7816], ["O", 0.2308, 0.1606, 0.8126], ["O", 0.3888, 0.2114, 0.6506], ["Si", 0.1947, 0.9567, 0.7436], ["O", 0.1822, 0.3339, 0.6508], ["O", 0.0425, 0.3551, 0.9119], ["Lu", 0.2902, 0.8215, 0.6801], ["O", 0.2106, 0.2512, 0.8643], ["O", 0.671, 0.8389, 0.6559], ["O", 0.1792, 0.7821, 0.9606], ["O", 0.1269, 0.1469, 0.9196], ["Lu", 0.3085, 0.358, 0.9284], ["O", 0.7124, 0.154, 0.6884], ["O", 0.1552, 0.3567, 0.9619], ["Lu", 0.5154, 0.2003, 0.9334], ["O", 0.6906, 0.2981, 0.6455], ["O", 0.6823, 0.2381, 0.7435], ["Si", 0.8854, 0.022, 0.8512]]}, "definitions": "The barrier for holes is the channel's valence edge less the insulator's, and that for electrons is the insulator's conduction edge less the channel's. By our own rule, the glass's valence edge passes over one filled level for every 20 anions, which in oxides usually puts it 0.2 to 0.7 eV under the highest, and with nitrogen can put it further. Its conduction edge passes over up to as many empty levels that are spread over fewer than ten atoms.", "run_times": ["r²SCAN and HSE06 on the channel's crystal (4 atoms): 11 s on 16 vCPUs (Intel Xeon).", "melt, quench and vibrations of the glass with PET-MAD, 6 runs (110 atoms): 1,744 to 3,877 s each on 4 vCPUs (AMD EPYC).", "r²SCAN relaxation of the glass in the DFT code, 6 runs (110 atoms): 116 to 485 s each on 16 vCPUs (AMD EPYC, Intel Xeon).", "levels of the glass in the DFT code, once with HSE06 and twice with dielectric-dependent PBE0, 6 runs (110 atoms): 393 to 853 s each on 16 vCPUs (AMD EPYC, Intel Xeon).", "melt and quench of the insulator on the channel with PET-MAD, 10 runs (287 atoms): 1,226 to 1,706 s each on 16 vCPUs (AMD EPYC).", "r²SCAN relaxation of the stack in the DFT code, 10 runs (377 atoms): 458 to 959 s each on 16 vCPUs (Intel Xeon)."]}